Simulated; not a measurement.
{"formula": "MnFeGa", "space_group": "I4mm", "property": "orbital make-up of the electronic states", "method": {"name": "r²SCAN, with Löwdin's projections of the states", "program": "our DFT code", "known_error": "In our tests on 61 crystals, our DFT code and VASP agreed within 0.05 eV on a centre and 1 point on a share nine times in ten, but another choice of orbitals often changes a share by 10 to 60% of itself, and typically moves a centre by 0.1 eV, or by 0.3 for an early metal's d and 0.7 for a metal's p."}, "notes": ["Our DFT code projects the states on free atoms' orbitals, made orthogonal by Löwdin's method, and our own script averages over energy, so counts and shares are approximate.", "A shell's centre is the mean energy of the middle 80% of its filled states, over all its element's atoms, and its marks are the means around their 10% and 90% points. Its count includes its share of the bonds, so a formally empty shell has one too.", "Energies are from the Fermi level, and states are counted down to −12 eV, or −17 for Ga 4s and Ga 4p. A shell may have gaps between its marks, so its centre is a mean and needn't be a level. Weight in a distant band can pull a mark far out, and the centre too.", "Densities of states are of both spins, and are converged to about 5%, except beside narrow peaks and in dips. Those at the Fermi level are averaged over about 0.1 eV, so beside a steep edge they take in its tail.", "The rest of the states lies in shells that aren't named, such as most elements' outer s, or in no orbital, as between the atoms. Most metals' empty p shells aren't projected on, so their neighbours' counts and shares take in part of that weight.", "The remaining notes are on the crystal's structure and ground state.", "r²SCAN puts the magnetic metals Cr, Fe and Co too low in energy beside many of their compounds, so one that has been made can seem unstable, most of all where that element is among its competing phases.", "r²SCAN can give a metal moments that are too large, or that the real one lacks, and can choose the wrong order.", "r²SCAN's large moments on Mn made several metals' volumes over 5% too large in our tests."], "caution": "The crystal's structure or ground state is in some doubt; see the notes after the results.", "values": {"filled_shells": {"Mn 3d": {"electrons_per_atom": 5.7, "centre_eV": -2.52, "lower_mark_eV": -4.4, "upper_mark_eV": -1.0}, "Fe 3d": {"electrons_per_atom": 6.8, "centre_eV": -2.59, "lower_mark_eV": -4.4, "upper_mark_eV": -0.8}, "Ga 4s": {"electrons_per_atom": 1.2, "centre_eV": -7.44, "lower_mark_eV": -9.9, "upper_mark_eV": -3.1}, "Ga 4p": {"electrons_per_atom": 2.7, "centre_eV": -3.82, "lower_mark_eV": -7.6, "upper_mark_eV": -1.0}}, "states_at_the_fermi_level_per_eV_per_atom": 0.91, "mean_states_per_eV_per_atom_in_ranges_from_the_fermi_level": {"−1.5 to 0 eV": 0.83, "−0.3 to 0 eV": 0.45, "0 to 0.3 eV": 1.16, "0 to 1.5 eV": 0.6}, "shares_at_the_fermi_level_percent": {"Fe 3d": 63, "Mn 3d": 23, "Ga 4p": 7, "Ga 4s": 2, "the rest": 5}, "states_at_the_fermi_level_per_eV_per_atom_of_its_element": {"Mn 3d": 0.62, "Fe 3d": 1.7, "Ga 4s": 0.045, "Ga 4p": 0.2}}, "structure": {"cell": {"a": 3.067, "c": 8.495}, "sites": [["Mn", "2a", 0, 0, 0], ["Fe", "2a", 0, 0, 0.3345], ["Ga", "2a", 0, 0, 0.6767]], "relaxed_in": "r²SCAN", "starting_structure": "a calculated one from the Alexandria database"}, "ground_state": {"method": "r²SCAN", "program": "our DFT code", "energy_above_hull_meV_per_atom": 98, "magnetic_order": "ferromagnetic"}, "notes_on_the_results": {"notes": ["Within 1.5 eV of the Fermi level the density of states, per eV and atom and averaged over about 0.1 eV, is highest (1.58) at −1.15 eV. Within 1.5 eV of the Fermi level it is lowest (0.16) at +0.55 eV.", "The remaining notes are on the crystal's structure and ground state.", "The crystal's relaxation moved far from the starting structure.", "Another structure of this formula, one from OQMD in space group Pnma, lies 86 meV per atom below the crystal."]}, "run_times": {"this_property": ["Our DFT code, r²SCAN single point with density of states (3 atoms, 12×12×12 k-mesh, 23×23×23 k-mesh for the density of states, spin-polarised): 31 s on 16 vCPUs (AMD EPYC)."]}}